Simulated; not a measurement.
{"formula": "Ag3Hg2In3Te8", "space_group": "P-4", "property": "band gap", "method": {"name": "HSE06, without phonons or spin–orbit coupling, but for the values that name the coupling", "program": "dft", "known_error": "In our tests on 80 compounds of Cu or Ag, HSE06 missed the measured gap by 0.35 eV on average, and was usually too narrow."}, "notes": ["The change that spin–orbit coupling makes to the gap is from HSE06 made self-consistent with it.", "The remaining notes are on the crystal's structure and ground state.", "The ground state's band edges weren't searched for again with spin–orbit coupling, so its gap with that may be too wide. The ground state's two gaps alone don't show whether spin–orbit coupling has inverted the bands."], "caution": "Some of these results are doubtful; see the notes after them.", "structure": {"cell": {"a": 6.488, "c": 12.83}, "sites": [["Ag", "1a", 0, 0, 0], ["Ag", "2g", 0, 0.5, 0.2454], ["Hg", "1b", 0, 0, 0.5], ["Hg", "1d", 0.5, 0.5, 0.5], ["In", "1c", 0.5, 0.5, 0], ["In", "2g", 0, 0.5, 0.7504], ["Te", "4h", 0.2463, 0.2478, 0.1237], ["Te", "4h", 0.2452, 0.747, 0.3711]], "relaxed_in": "r²SCAN+rVV10", "starting_structure": "a calculated one from the Materials Project"}, "values": {"band_gap_eV": 0.69, "gap_type": "direct", "valence_top_at": "Γ", "conduction_bottom_at": "Γ", "least_direct_gap_eV": 0.69, "band_gap_with_spin_orbit_eV": 0.44, "least_direct_gap_with_spin_orbit_eV": 0.44}, "ground_state": {"method": "r²SCAN+rVV10", "program": "dft", "energy_above_hull_meV_per_atom": 3, "band_gap_eV": 0.27, "band_gap_with_spin_orbit_eV": 0.07, "magnetic_order": "none"}, "notes_on_the_results": {"notes": ["In so narrow a gap the coupling may have inverted the bands, which this calculation doesn't check."]}, "run_times": {"this_property": ["HSE06 single point (16 atoms, 54 k-points): 58 s on 32 vCPUs (AMD EPYC).", "HSE06 single point (16 atoms, 8 k-points): 18 s on 16 vCPUs (AMD EPYC).", "HSE06 single point (16 atoms, 54 k-points): 2.8 min on 32 vCPUs (Intel Xeon).", "HSE06 single point, 2 runs (16 atoms): 69 s (8 k-points) and 97 s (18 k-points) on 16 vCPUs (AMD EPYC).", "HSE06 single point with band energies (16 atoms, 54 k-points, bands at 5 k-points): 68 s on 32 vCPUs (AMD EPYC).", "HSE06 single point with band energies, 3 runs (16 atoms): from 66 s (18 k-points, bands at 5 k-points) to 3.0 min (8 k-points, bands at 3 k-points) on 16 vCPUs, summing to 5.6 min.", "HSE06+SOC single point (16 atoms, 18 k-points): 81 s on 32 vCPUs (AMD EPYC).", "HSE06+SOC single point with band energies (16 atoms, 18 k-points, bands at 5 k-points): 13 min on 16 vCPUs (AMD EPYC).", "Together these used 9.2 vCPU-hours."]}}